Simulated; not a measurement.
{"material": "perovskite GdScO₃, stress-free", "wanted": "its permittivity, soft modes and gap, as a capacitor's dielectric", "series": ["perovskite AScO₃, stress-free: A changes", "perovskite GdMO₃, stress-free: M changes"], "method": "Plane-wave PAW DFT in VASP 6.6.1 (a patched build, r10), at 0 K and without spin, in a neutral periodic cell, Gd₄Sc₄O₁₂. It has a cutoff of 600 eV, mostly the GW potentials, a correction for Pulay stress, and 16 k-points, moved a quarter of a step off Γ. The 4f shell of Gd is held in the core. The learned potential PET-MAD searched for distortions from 34 shaken starts, and PBEsol relaxed its lowest minimum. Each functional relaxed the atoms and the lattice itself, and went on downhill wherever a vibration at Γ was unstable, alone or with a strain, whose stiffness was taken from the learned potential. So only distortions with this cell's period were tried. Force constants are by central differences: along all 57 directions in PBEsol, and along the soft and polar ones (8 in r²SCAN+rVV10 and 8 in the LDA) in the others, with PBEsol's between the rest. Optical permittivities and Born charges are by perturbation theory, which VASP doesn't have for meta-GGAs. So each permittivity that is labelled r²SCAN+rVV10 has that functional's structure and forces, but PBEsol's optical part and Born charges on that structure. For fields of 1 MV/cm, the atoms are relaxed at fixed strain under the field's forces on their zero-field Born charges, with the symmetry that the field leaves. Gaps are on a finer mesh through Γ. A hybrid's is for the r²SCAN+rVV10 structure, as PBEsol's gap there plus the hybrid's change from it on a coarse mesh. The dielectric-dependent hybrid is PBE0 with its share of exact exchange set to 1 over PBEsol's mean optical permittivity there.", "definitions": "Permittivities are relative and at fixed strain, for one domain with classical ions at 0 K, and have no part from moving walls, hopping defects or carriers. a, b and c are the conventional axes of the ideal perovskite structure, as this cell deforms them. Where it shears them, values along a, b and c are along the three perpendicular directions that lie nearest to them. A mean is a third of the trace. A numerical range is for every force constant being 0.1 eV/Å² stiffer or softer, and a permittivity is given as over a value where a direction that carries a dipole is too flat to resolve. The permittivity between two fields is the change in electric displacement over the change in field, each applied to the relaxed cell. An axis's soft mode is the lowest transverse vibration that gives at least a tenth of the ions' permittivity along it, or else the one that gives most. Where several give about a tenth, a slight change in the forces can change which that is. A negative frequency is an imaginary one. A polar distortion is one that allows a polarisation which the ions on their ideal sites wouldn't, and may be only a dopant's off-centring. Shifts are from the nearest ideal sites, less the anions' mean shift. Their polarisation has no part from the electrons, and includes that of the atoms that move around a dopant or vacancy, which isn't ferroelectricity. Space groups hold within 0.012 Å, and coordinations are Hoppe's effective ones. A cell's framework is the bonds of the cations on Sc's sites, up to 1.3 times each one's mean length. The cell counts as its phase while it keeps most of the ideal framework's bonds, gains few others, and keeps roughly its shape, so it may be tilted, distorted, or rebuilt around a dopant.", "known_errors": ["Against measurements, where the first method is judged by marks that were set beforehand. In these checks alone, a cell with any polar distortion counts as having a 1/ε of 0, since none of the measured crystals is ferroelectric.", "1/ε of zirconates, hafnates, scandates and like perovskites at room temperature, in r²SCAN+rVV10, PBEsol and the LDA: 22 values are off by a mean 10%, 13% and 11%, or with signs −2.5%, −8% and −2.3% (mark 20%). That passes.", "1/ε between undoped oxides or their axes, in r²SCAN+rVV10, PBEsol and the LDA: 20 changes are off by 23%, 24% and 26% of their mean size (mark 50%); the sign is right in 20, 20 and 20 of 20 (mark 80%). That passes. Scored again afterwards, with each polar cell's own permittivity: 20 changes are off by 24%, 26% and 26% of their mean size; the sign is right in 20, 19 and 20 of 20.", "The permittivity in a field has no check against measurements for such oxides.", "Undoped oxides' soft modes at room temperature, in r²SCAN+rVV10, PBEsol and the LDA: 11 values are off by a mean 17%, 27% and 15%, or with signs −14%, −27% and −9% (mark 15%). That misses.", "Undoped oxides' lattice constants at room temperature, in r²SCAN+rVV10, PBEsol and the LDA: 12 values are off by a mean 0.2%, 0.3% and 1.2%, or with signs −0.2%, −0.3% and −1.2% (mark 0.5%). That passes.", "Undoped oxides' optical permittivity, which for the first method is PBEsol's on its structure, in r²SCAN+rVV10, PBEsol and the LDA: 7 values are off by a mean 15%, 16% and 15%, or with signs 15%, 16% and 15% (mark 10%). That misses.", "Undoped oxides' gaps, mostly optical ones, in HSE06, the dielectric-dependent hybrid, r²SCAN+rVV10, PBEsol and the LDA: 18 values are off by a mean 8%, 6%, 29%, 42% and 40%, or with signs −2.6%, 3.0%, −29%, −42% and −40% (mark 10%); 11 changes are off by 38%, 20%, 38%, 48% and 43% of their mean size (mark 50%); the sign is right in 10, 11, 10, 9 and 10 of 11 (mark 80%). That passes.", "A ferroelectric cell's permittivity is that of one frozen domain. So a dopant or strain that makes it more polar can lower it here, and yet raise it at room temperature, by bringing the Curie point nearer. No such permittivity has a check against measurements.", "A finer k-mesh moved a soft mode's force constant by up to 0.1 eV/Å² in rutile, anatase and SrTiO₃, which is about 3% of a permittivity of 100, and 30% of one of 1,000. Equivalent axes can differ by as much. Four cases were repeated whole on finer meshes, which moved their gaps by under 1%.", "In the first 63 repeats in Quantum ESPRESSO, with other potentials, PBEsol's 1/ε differed by a median 3%. Soft crystals differed more: KTaO₃'s permittivity was about 330 here and 2,500 there, and BaO's 109 and 75.", "The learned potential slightly favours polar forms. Of the first 135 cells that were searched again from another seed, two ended lower, by 1 and 4 meV per formula unit. "], "static_permittivity_along_a_b_c": {"r²SCAN+rVV10": [23.2, 23.2, 27.0], "PBEsol": [24.2, 24.2, 28.4], "LDA": [23.0, 23.0, 25.9]}, "mean_static_permittivity": {"r²SCAN+rVV10": 24.5, "PBEsol": 25.6, "LDA": 24.0}, "principal_static_permittivities": {"r²SCAN+rVV10": [21.4, 24.9, 27.0], "PBEsol": [22.3, 26.0, 28.4], "LDA": [21.1, 24.8, 25.9]}, "optical_permittivity_along_a_b_c": {"PBEsol on the r²SCAN+rVV10 structure": [4.93, 4.93, 4.67], "PBEsol": [4.93, 4.93, 4.66], "LDA": [4.95, 4.95, 4.68]}, "along c (the most polarisable axis in PBEsol)": {"static_permittivity's_numerical_range": {"r²SCAN+rVV10": [26.3, 27.9], "PBEsol": [27.5, 29.4], "LDA": [25.3, 26.7]}, "permittivity_between_fields_of_±1_MV_per_cm": {"r²SCAN+rVV10": 26.8, "PBEsol": 28.5, "LDA": 25.9}, "polarisation_gained_in_each_field_uC_per_cm2": {"r²SCAN+rVV10": [2.28, 2.28], "PBEsol": [2.43, 2.43], "LDA": [2.2, 2.2]}, "energy_stored_in_each_field_J_per_cm3": {"r²SCAN+rVV10": [1.11, 1.11], "PBEsol": [1.22, 1.22], "LDA": [1.09, 1.09]}}, "soft_mode_along_a_b_c_per_cm": {"r²SCAN+rVV10": [172, 172, 129], "PBEsol": [168, 168, 128], "LDA": [174, 174, 137]}, "its_share_of_the_ions'_permittivity": {"r²SCAN+rVV10": [0.27, 0.27, 0.62], "PBEsol": [0.27, 0.27, 0.6], "LDA": [0.28, 0.28, 0.6]}, "the_cell's_lowest_and_highest_optical_vibration_per_cm": {"PBEsol": [81, 660]}, "gap_eV": {"r²SCAN+rVV10": 5.05, "PBEsol": 4.49, "LDA": 4.46, "HSE06": 6.33, "dielectric-dependent hybrid": 6.63}, "dielectric-dependent_hybrid's_share_of_exact_exchange": 0.206, "space_group": {"r²SCAN+rVV10": "Pnma", "PBEsol": "Pnma", "LDA": "Pnma"}, "a_b_c_A": {"r²SCAN+rVV10": [3.952, 3.952, 3.949], "PBEsol": [3.94, 3.94, 3.942], "LDA": [3.91, 3.91, 3.898]}, "angles_deg": {"r²SCAN+rVV10": [90.0, 90.0, 92.9], "PBEsol": [90.0, 90.0, 92.9], "LDA": [90.0, 90.0, 93.0]}, "volume_per_formula_unit_A3": {"r²SCAN+rVV10": 61.59, "PBEsol": 61.12, "LDA": 59.5}, "mean_polar_shift_of_Sc_along_a_b_c_A": {"r²SCAN+rVV10": [0.0, 0.0, 0.0], "PBEsol": [0.0, 0.0, 0.0], "LDA": [0.0, 0.0, 0.0]}, "mean_angle_at_the_anions_that_join_octahedra_deg": {"r²SCAN+rVV10": 141.2, "PBEsol": 141.0, "LDA": 141.2}, "what_explains_them_in_r²SCAN+rVV10": {"by_element": {"Gd": {"mean_bond_A": 2.358, "shortest_bond_A": 2.245, "coordination": 6.0, "largest_shift_A": 0.37, "mean_PBEsol_born_charge_along_a_b_c_e": [4.05, 4.05, 3.51]}, "Sc": {"mean_bond_A": 2.094, "shortest_bond_A": 2.078, "coordination": 6.0, "largest_shift_A": 0.0, "mean_PBEsol_born_charge_along_a_b_c_e": [4.08, 4.08, 3.94]}, "O": {"largest_shift_A": 0.73, "mean_PBEsol_born_charge_along_a_b_c_e": [-2.71, -2.71, -2.48]}}, "framework's_bonds": {"ideal": 24, "lost": 0, "new": 0}, "valence_edge": {"over_the_mean_potential_at_the_oxygen_cores_eV": 121.54, "elements'_shares": {"O": 0.95}}, "conduction_edge": {"over_the_mean_potential_at_the_oxygen_cores_eV": 126.59, "elements'_shares": {"Sc": 0.81, "Gd": 0.1, "O": 0.08}}}, "wholly_in_r²SCAN+rVV10": {"method": "The same structure and force constants, with r²SCAN+rVV10's own optical permittivity and Born charges, from finite fields on a k-mesh of their own. In tests in PBEsol, such meshes made the optical permittivity 2 to 3% too low.", "static_permittivity_along_a_b_c": [22.3, 22.3, 26.3], "optical_permittivity_along_a_b_c": [4.5, 4.5, 4.27]}, "r²SCAN+rVV10_structure": {"cell_A": [[3.85, 3.85, 0.0], [4.051, -4.051, 0.0], [0.0, 0.0, -7.898]], "fractional_positions": {"Gd": "0.9818 0.9379 0.5000; 0.0182 0.0621 0.0000; 0.5182 0.4379 0.5000; 0.4818 0.5621 0.0000", "Sc": "0.0000 0.5000 0.7500; 0.0000 0.5000 0.2500; 0.5000 0.0000 0.7500; 0.5000 0.0000 0.2500", "O": "0.1235 0.5510 0.5000; 0.8765 0.4490 0.0000; 0.3083 0.3055 0.8142; 0.3765 0.0510 0.5000; 0.3083 0.3055 0.1858; 0.6235 0.9490 0.0000; 0.1917 0.8055 0.8142; 0.1917 0.8055 0.1858; 0.8083 0.1945 0.6858; 0.6917 0.6945 0.6858; 0.8083 0.1945 0.3142; 0.6917 0.6945 0.3142"}}, "run_times": ["a search with the learned potential PET-MAD, 3 runs (10 to 20 atoms): 32 to 101 s each on 16 vCPUs (AMD EPYC).", "PBEsol relaxation in VASP, 6 runs (10 to 20 atoms): 20 to 156 s each on 16 vCPUs (AMD EPYC, Intel Xeon).", "PBEsol forces on displaced atoms in VASP, 2 runs (20 atoms): 618 to 713 s each on 16 vCPUs (AMD EPYC).", "r²SCAN+rVV10 relaxation in VASP, 3 runs (10 to 20 atoms): 221 to 675 s each on 16 vCPUs (AMD EPYC).", "PBEsol permittivity and Born charges by perturbation theory in VASP, 2 runs (20 atoms): 843 to 1,264 s each on 16 vCPUs (AMD EPYC).", "r²SCAN+rVV10 forces on displaced atoms in VASP, 2 runs (20 atoms): 644 to 754 s each on 16 vCPUs (AMD EPYC, Intel Xeon).", "r²SCAN+rVV10 relaxation under constant forces in VASP (20 atoms): 1,115 s on 16 vCPUs (AMD EPYC).", "r²SCAN+rVV10 levels on a fine mesh in VASP (20 atoms): 315 s on 16 vCPUs (AMD EPYC).", "PBEsol relaxation under constant forces in VASP (20 atoms): 189 s on 16 vCPUs (AMD EPYC).", "PBEsol levels on a fine mesh in VASP, 4 runs (10 to 20 atoms): 40 to 187 s each on 16 vCPUs (AMD EPYC, Intel Xeon).", "LDA relaxation in VASP, 3 runs (10 to 20 atoms): 40 to 166 s each on 16 vCPUs (AMD EPYC).", "LDA forces on displaced atoms in VASP (20 atoms): 443 s on 16 vCPUs (AMD EPYC).", "LDA permittivity and Born charges by perturbation theory in VASP (20 atoms): 787 s on 16 vCPUs (AMD EPYC).", "LDA relaxation under constant forces in VASP (20 atoms): 99 s on 16 vCPUs (Intel Xeon).", "LDA levels on a fine mesh in VASP (20 atoms): 108 s on 16 vCPUs (Intel Xeon).", "HSE06 single point in VASP, 3 runs (10 to 20 atoms): 487 to 567 s each on 32 vCPUs (AMD EPYC).", "dielectric-dependent hybrid single point in VASP (20 atoms): 383 s on 32 vCPUs (AMD EPYC).", "r²SCAN+rVV10 permittivity and Born charges in finite fields in VASP (20 atoms): 1,550 s on 32 vCPUs (AMD EPYC)."]}